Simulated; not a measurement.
{"formula": "Ca2ZrS4", "space_group": "Pbam", "property": "elastic stiffness", "method": {"name": "r²SCAN, from the stresses under strains of about 1% with the atoms relaxed, at 0 K", "program": "dft", "known_error": "In our tests of r²SCAN on semiconductors and insulators without moments, the bulk modulus was typically 6% from the measured one (167 crystals), and the shear modulus 4%, mostly too high (57)."}, "notes": ["The constants are the independent ones, in Voigt's notation, with x along a and y in the plane of a and b.", "The first three moduli are a polycrystal's, as Hill's means of Reuss's and Voigt's bounds, and they give the sound speeds and the Debye temperature. The hydrostatic bulk modulus is a single crystal's, in the limit of zero pressure. The minimum conductivity is Cahill's estimate of what vibrations alone would carry in the same solid fully disordered, at high temperature, and isn't the crystal's.", "An elastically stable crystal can still have unstable vibrations.", "The remaining notes are on the crystal's structure and ground state.", "The gap in r²SCAN is typically 20 to 30% too narrow, by our tests."], "values": {"bulk_modulus_GPa": 62.6, "shear_modulus_GPa": 32.2, "young_modulus_GPa": 82.5, "poisson_ratio": 0.28, "elastically_stable": true, "elastic_constants_GPa": {"C11": 105, "C12": 49.6, "C13": 35.6, "C22": 78.2, "C23": 45.3, "C33": 125, "C44": 39.8, "C55": 34.6, "C66": 34.3}, "density_g_per_cm3": 3.11, "hydrostatic_bulk_modulus_GPa": 62.0, "bulk_modulus_bounds_GPa": [62.0, 63.2], "shear_modulus_bounds_GPa": [30.8, 33.6], "universal_anisotropy_index": 0.46, "bulk_over_shear_modulus": 1.94, "young_moduli_along_x_y_z_GPa": [73.4, 47.6, 97.7], "linear_compressibilities_along_x_y_z_per_TPa": [4.58, 7.59, 3.96], "longitudinal_sound_speed_km_per_s": 5.83, "transverse_sound_speed_km_per_s": 3.22, "mean_sound_speed_km_per_s": 3.59, "debye_temperature_K": 376, "minimum_lattice_thermal_conductivity_W_per_m_K": 0.85}, "structure": {"cell": {"a": 6.999, "b": 11.764, "c": 3.888}, "sites": [["Ca", "4g", 0.0943, 0.3169, 0], ["Zr", "2b", 0, 0, 0.5], ["S", "4g", 0.238, 0.0453, 0], ["S", "4h", 0.1213, 0.7965, 0.5]], "relaxed_in": "r²SCAN", "starting_structure": "a calculated one from the Alexandria database"}, "ground_state": {"method": "r²SCAN", "program": "dft", "energy_above_hull_meV_per_atom": 23, "magnetic_order": "none"}, "notes_on_the_results": {"notes": ["The remaining notes are on the crystal's structure and ground state.", "Another structure of this formula, one from our own calculations in space group Cmmm, lies 21 meV per atom below the crystal."]}, "run_times": {"this_property": ["r²SCAN relaxation in a fixed cell for the elastic constants, 7 runs (14 atoms, 60 k-points): from 8 s (3 steps) to 12 s (4 steps) on 16 vCPUs (AMD EPYC), summing to 67 s."]}}